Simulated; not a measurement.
{"formula": "NiV3O8", "space_group": "P1", "property": "relaxed structure and formation energy", "method": {"name": "r²SCAN+U (U = 2.4 eV on Ni and 1 eV on V)", "program": "dft", "known_error": "On oxides and halides with a U in our tests, it missed measured formation enthalpies by 0.03 eV per atom and volumes by 1% on average. Its competing phases and elements may have used any of our builds. Put on one zero, their energies agreed within 0.13 meV per atom in nine of ten, but about one magnetic run in fifty ended in another state."}, "notes": ["A learned potential took the relaxation's first steps, and DFT finished it. No distortion of lower symmetry was looked for, except any that an order of spins or orbitals brings, so the crystal may be unstable against one.", "The hull is built from a list of measured and predicted phases of these elements, in the same method. Most of those were relaxed by a learned potential and then loosely by DFT, which in a few left the potential's cell as it was.", "The energies of the metals with a U, and of O₂, F₂ and Cl₂, each have a shift that is fitted to measured formation enthalpies.", "A label such as V1 counts that element's sites, in the structure's order.", "The formation energy is relative to Ni's fitted energy, V's fitted energy and O₂'s fitted energy.", "In our tests on oxides, the gap in r²SCAN with a U missed measured ones by 0.5 eV on average, and was about as often too wide as too narrow.", "r²SCAN+U can choose the wrong magnetic order, or give one to a crystal that really has none."], "caution": "Some of these results are doubtful; see the notes after them.", "values": {"formation_energy_eV_per_atom": -2.147, "energy_above_hull_meV_per_atom": 51, "band_gap_eV": 0.82, "gap_is_direct": false, "least_direct_gap_eV": 1.09, "density_g_per_cm3": 4.12, "volume_Å3_per_atom": 11.41, "magnetic_order": "ferromagnetic", "kind_of_order_is_decided_in_this_method": false, "net_moment_μB_per_formula_unit": 3.0, "dimensions_of_bonding": 3, "is_polar": true, "nearest_neighbours_Å": {"V–O": 1.61, "Ni–O": 1.95}, "neighbours": {"Ni": "6 O at 1.95 to 2.12 Å [NiO₆ octahedron, angles 77 to 103°]", "V1 and V3": "6 O at 1.61 to 2.24 Å [VO₆ octahedron, uneven bonds, angles 75 to 105°]", "V2": "6 O at 1.68 to 2.15 Å [VO₆ octahedron, uneven bonds, angles 73 to 105°]", "O1": "3 V (2 at 1.95 and 1 at 2.01 Å) and 1 Ni at 2.12 Å", "O2": "2 V at 1.68 and 2.15 Å and 1 Ni at 2.12 Å", "O3": "3 V (1 at 1.91, 1 at 1.92 and 1 at 1.99 Å)", "O4": "2 Ni at 1.97 and 2.00 Å and 2 V at 1.98 and 2.04 Å", "O5": "2 V at 1.73 and 1.83 Å (170° apart)", "O6": "3 V (1 at 1.75, 1 at 2.00 and 1 at 2.13 Å)", "O7": "2 V at 1.69 and 2.24 Å and 1 Ni at 1.98 Å", "O8": "1 V at 1.61 Å and 1 Ni at 1.95 Å (V–O–Ni 170°)"}, "shortest_distances_of_other_pairs_Å": {"Ni–V": 2.91, "V–V": 2.99, "Ni–Ni": 3.8}, "lowest_mixture_of_other_formulas": [{"formula": "V6O13", "space_group": "C2/m", "share_of_atoms": 0.396, "formation_energy_eV_per_atom": -2.405, "structure_is_from": "the Materials Project"}, {"formula": "NiV2O6", "space_group": "P-1", "share_of_atoms": 0.375, "formation_energy_eV_per_atom": -2.107, "structure_is_from": "the Materials Project"}, {"formula": "Ni2V2O7", "space_group": "P2_1/c", "share_of_atoms": 0.229, "formation_energy_eV_per_atom": -1.987, "structure_is_from": "the Materials Project"}], "energy_above_that_mixture_meV_per_atom": 51}, "structure": {"cell": {"a": 3.796, "b": 6.261, "c": 6.298, "alpha": 74.3, "beta": 89.87, "gamma": 72.44}, "sites": [["Ni", "1a", 0, 0, 0], ["V", "1a", 0.5795, 0.828, 0.396], ["V", "1a", 0.7534, 0.6079, 0.9815], ["V", "1a", 0.8797, 0.2129, 0.4138], ["O", "1a", 0.0441, 0.9005, 0.3517], ["O", "1a", 0.1702, 0.6491, 0.9855], ["O", "1a", 0.4182, 0.1525, 0.3794], ["O", "1a", 0.5441, 0.9052, 0.0588], ["O", "1a", 0.6432, 0.7034, 0.6805], ["O", "1a", 0.7376, 0.5183, 0.3314], ["O", "1a", 0.8484, 0.3159, 0.0434], ["O", "1a", 0.9219, 0.142, 0.6801]], "relaxed_in": "r²SCAN+U (U = 2.4 eV on Ni and 1 eV on V)", "before_relaxation": {"source": "a calculated one from the Alexandria database", "space_group": "Cm", "cell": {"a": 12.186, "b": 3.783, "c": 6.449, "beta": 106.72}, "sites": [["Ni", "2a", 0, 0, 0], ["V", "2a", 0.1064, 0, 0.5836], ["V", "2a", 0.3043, 0, 0.0218], ["V", "2a", 0.4122, 0, 0.6069], ["O", "2a", 0.0725, 0, 0.3171], ["O", "2a", 0.1577, 0, 0.9535], ["O", "2a", 0.2585, 0, 0.6661], ["O", "2a", 0.3481, 0, 0.3165], ["O", "2a", 0.4534, 0, 0.9349], ["O", "2a", 0.5749, 0, 0.6177], ["O", "2a", 0.8284, 0, 0.0128], ["O", "2a", 0.9506, 0, 0.6448]]}}, "notes_on_the_results": {"notes": ["The crystal's relaxation began in space group Cm with 12 atoms in the primitive cell, and didn't keep that symmetry.", "Through its 6 O, Ni shares edges with 5 V, and corners with 2 Ni (Ni–O–Ni 146°) and 2 V. Through its 6 O, V1 shares edges with 2 Ni and 3 V, and corners with 4 V (V–O–V 152 to 170°). Through its 6 O, V2 shares edges with 2 Ni and 2 V, and corners with 1 Ni and 3 V (V–O–V 164 to 170°). Through its 6 O, V3 shares edges with 1 Ni and 3 V, and corners with 1 Ni and 3 V (V–O–V 152°).", "Another structure of this formula, one from the Materials Project in space group Cm, lies 10 meV per atom above the crystal.", "The magnetic order is undecided, since the lowest states are too close to rank with confidence.", "Occupations of the d shells' natural orbitals, out of 1 for each spin, with U = 2.4 eV on Ni and 1 eV on V: Ni, majority 0.99 × 4, 0.98 and minority 0.99 × 2, 0.98, 0.17, 0.13; V3, majority 0.39, 0.34, 0.33, 0.32, 0.30 and minority 0.35, 0.33, 0.31, 0.30, 0.21; V2, majority 0.38, 0.35, 0.32, 0.30, 0.28 and minority 0.37, 0.34, 0.30, 0.27, 0.26; V1, majority 0.94, 0.35, 0.29, 0.26, 0.25 and minority 0.31, 0.27, 0.20, 0.19, 0.10.", "The electrons with a U may settle in several states, and this is the lowest that a search found in this cell.", "The band gap is indirect, from the zone-boundary point k = (0.5, 0.5, 0) to the zone-boundary point k = (0, 0.5, 0). Both edges of the gap belong to the majority spin. The least direct gap within one spin lies at the zone-boundary point k = (0.5, 0, −0.5). Here k is in the reciprocal axes of the conventional cell."]}, "run_times": {"relaxation_and_ground_state": ["The learned potential PET-OMat, first guess at the structure, which DFT may not use (12 atoms): 6 s on 4 vCPUs (Intel Xeon).", "r²SCAN+U single point, 12 runs: from 16 s (12 atoms, 144 k-points, light settings) to 46 s (12 atoms, 72 k-points, spin-polarised) on 4 vCPUs, summing to 5.2 min.", "r²SCAN+U single point, 44 runs (spin-polarised): from 9 s (12 atoms, 192 k-points, light settings) to 1.7 min (48 atoms, 96 k-points) on 16 vCPUs, summing to 21 min.", "r²SCAN+U search for the lowest filling of the orbitals, 3 runs (spin-polarised, light settings): from 32 s (24 atoms, 12 k-points) to 49 s (12 atoms, 16 k-points) on 4 vCPUs, summing to 2.0 min.", "r²SCAN+U relaxation (12 atoms, 128 k-points, spin-polarised, 8 steps): 40 s on 4 vCPUs (Intel Xeon 6975P-C).", "r²SCAN+U relaxation, 6 runs (spin-polarised): from 15 s (12 atoms, 128 k-points, 2 steps) to 7.4 min (48 atoms, 40 k-points, 13 steps) on 16 vCPUs, summing to 13 min.", "r²SCAN+U single point with band energies, 2 runs (12 atoms, 300 k-points, spin-polarised): 21 s (bands at 90 k-points) and 59 s (bands at 492 k-points) on 16 vCPUs (AMD EPYC).", "Together these used 9.9 vCPU-hours."]}}